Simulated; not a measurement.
{"formula": "LiBeSb", "space_group": "P6_3mc", "property": "piezoelectric response", "method": {"name": "r²SCAN, from the Berry phases and stresses of strained cells, the Born charges and the vibrations at Γ, at 0 K", "program": "dft", "known_error": "In our tests of r²SCAN on three crystals like wurtzite, d₃₃ was 2 to 20% from the measured one, and a soft crystal's coefficients, or those whose electrons' and atoms' parts largely cancel, can be much further off."}, "notes": ["The coefficients are the independent ones of one domain, in Voigt's notation, with x along a and y in the plane of a and b. e is for a held strain, and d for a free crystal. Both change sign in the inverted crystal.", "The values leave out spin–orbit coupling.", "The remaining notes are on the crystal's structure and ground state.", "A real form can lie above another if it is made at high pressure or temperature. DFT can also misrank two forms, as r²SCAN puts rutile above anatase, and hcp Co above bcc.", "With spin–orbit coupling a gap in r²SCAN is usually too narrow, so it needn't be nearer the real one than the gap without."], "caution": "The crystal's structure or ground state is in some doubt; see the notes after the results.", "values": {"largest_longitudinal_e_C_per_m2": 0.77, "largest_longitudinal_d_pC_per_N": 6.7, "largest_shear_d_pC_per_N": 7.1, "size_of_hydrostatic_d_pC_per_N": 1.6, "largest_longitudinal_g_mV_m_per_N": 40.8, "largest_thickness_coupling_k2_percent": 2.8, "largest_shear_thickness_coupling_k2_percent": 1.8, "largest_clamped_film_e31f_C_per_m2": 0.41, "largest_harvesting_figure_GPa": 1.0, "e_C_per_m2": {"e15": 0.02, "e31": -0.3, "e33": 0.77}, "d_pC_per_N": {"d15": 0.3, "d31": -2.6, "d33": 6.7}, "elastic_constants_GPa": {"C11": 133, "C12": 30.5, "C13": 17.8, "C33": 127, "C44": 47.1}}, "structure": {"cell": {"a": 4.162, "c": 6.768}, "sites": [["Li", "2a", 0, 0, 0], ["Be", "2b", "1/3", "2/3", 0.1484], ["Sb", "2b", "1/3", "2/3", 0.7649]], "relaxed_in": "r²SCAN", "starting_structure": "a measured one from the Crystallography Open Database"}, "ground_state": {"method": "r²SCAN", "program": "dft", "energy_above_hull_meV_per_atom": 15, "magnetic_order": "none"}, "notes_on_the_results": {"notes": ["The longitudinal e is largest in size along c, at +0.77 C/m². Of that, +0.75 comes from the electrons with the atoms held, and +0.02 from the atoms' shifts.", "A plate's most nearly longitudinal thickness vibration has a coupling k² of up to 2.8%, with the plate's normal along c. Along it, the static permittivity with the cell held is 17.9, and the stiffness against stretching is 127 GPa. A shear thickness vibration's k² is up to 1.8%, with the normal along any direction 38° from c. Its motion is along (x, y, z) = (0.80, 0.00, −0.60) if the normal lies between x and z, with an e of 0.40 C/m² in size and a stiffness at zero field of 55.6 GPa. The static permittivity along that normal is 17.4.", "In a film that its substrate holds in the plane, the transverse coefficient e₃₁,f, which is the charge on its faces for a stretch in the plane, is up to 0.41 C/m² in size, with the film's normal along c. With that normal, e₃₁,f is −0.41 C/m² for any stretch in the plane. Of the −0.41, −0.41 comes from the electrons with the atoms held, and 0.00 from the atoms' shifts. The harvesting figure e₃₁,f²/ε is up to 1.0 GPa, with the normal along c, where the film's relative permittivity is 18.4.", "In size, the largest longitudinal d is 6.7 pC/N, along c. The largest voltage coefficient g of a plate with electrodes on its faces, which is d over the free crystal's permittivity, both along its normal, is 40.8 mV m/N, along c. The largest shear coefficient of any cut is 7.1 pC/N in size, with the field along any direction 36° from c, and the shear in a plane that contains the field. The hydrostatic coefficient, which is the polarisation that an equal pressure on all sides gives, is 1.6 pC/N in size. For a field along the polar axis, in whichever sense gives the larger result, the least of the three principal strain coefficients is −2.6 pC/N.", "The remaining notes are on the crystal's structure and ground state.", "The crystal lies 15 meV per atom above another structure of this formula, one from the Materials Project in space group F-43m.", "Without spin–orbit coupling, a narrow gap in r²SCAN of a compound of Sb, Te, Hg or Tl can be too wide as well as too narrow."]}, "run_times": {"this_property": ["r²SCAN DFPT Γ-point phonons, permittivity and Born charges with their ground state (6 atoms, 320 k-points, 847-point k-mesh for the density and further k-points of its own for the field's response): 16 s on 16 vCPUs (AMD EPYC).", "r²SCAN single point with Berry-phase polarisation, 5 runs (6 atoms, 320 k-points): 7 to 12 s each on 4 vCPUs (AMD EPYC), summing to 52 s.", "Together these used 7.7 vCPU-minutes."]}}